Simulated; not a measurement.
{"formula": "ZnGeN2", "space_group": "I-42d", "property": "electronic permittivity and Born charges", "method": {"name": "HSE06 perturbation theory, with the ions held, on the structure from r²SCAN", "program": "dft", "known_error": "In our tests of HSE06 on 19 crystals without moments, the electronic permittivity was typically 2% from the measured one, and at worst 35% too low."}, "notes": ["The indices and the reflectance, at normal incidence, hold well below the gap and above the vibrations, and the polarisability is by Clausius and Mossotti's relation. A single permittivity is a mean over directions, and the single index and the reflectance follow from the mean electronic permittivity. The principal indices are listed lowest first, and the birefringence is their spread.", "Tensors have x along a and y in the plane of a and b, and a Born tensor is that of the atom at its site's listed position, with a row for each direction of the field.", "The structure's stability wasn't tested in HSE06.", "The remaining notes are on the crystal's structure and ground state.", "The gap in r²SCAN is typically 20 to 30% too narrow, by our tests."], "values": {"electronic_permittivity": 5.23, "refractive_index": 2.29, "principal_refractive_indices": [2.283, 2.283, 2.292], "birefringence": 0.009, "reflectance_below_the_gap": 0.153, "electronic_polarisability_Å3_per_formula_unit": 6.32, "electronic_permittivity_tensor": [[5.21, 0, 0], [0, 5.21, 0], [0, 0, 5.25]], "born_charges_e": [{"site": "Zn", "mean": 2.0, "tensor": [[2.09, 0.07, 0], [-0.07, 2.09, 0], [0, 0, 1.83]]}, {"site": "Ge", "mean": 3.22, "tensor": [[3.12, -0.2, 0], [0.2, 3.12, 0], [0, 0, 3.43]]}, {"site": "N", "mean": -2.61, "tensor": [[-2.48, 0, 0], [0, -2.73, 0.44], [0, 0.34, -2.63]]}]}, "measured": ["Measured on ZnGeN2 (alloy, P63mc): refractive index 2.35 (film, at 632.8 nm, rutile prism coupling)."], "structure": {"cell": {"a": 4.552, "c": 8.742}, "sites": [["Zn", "4a", 0, 0, 0], ["Ge", "4b", 0, 0, 0.5], ["N", "8d", 0.2823, 0.25, 0.125]], "relaxed_in": "r²SCAN", "starting_structure": "a calculated one from the Alexandria database"}, "ground_state": {"method": "r²SCAN", "program": "dft", "energy_above_hull_meV_per_atom": 6, "magnetic_order": "none"}, "notes_on_the_results": {"notes": ["The field's first k-mesh was too coarse, so HSE06's response is from a finer one.", "The remaining notes are on the crystal's structure and ground state.", "The crystal lies 6 meV per atom above another structure of this formula, a measured one (COD 1528213) in space group Pna2_1."]}, "run_times": {"this_property": ["HSE06 single point (8 atoms, 75 k-points): 12 s on 16 vCPUs (AMD EPYC).", "HSE06 DFPT permittivity and Born charges with their ground state, 2 runs (8 atoms): 4.0 min (75 k-points) and 7.5 min (6×6×6 k-mesh, 6×6×6 k-mesh for the field's response in a reduced basis, 10×10×10 k-mesh for the sum of the electric susceptibility, 3×3×3 k-mesh for the exact exchange in that response) on 16 vCPUs (AMD EPYC).", "Together these used 3.1 vCPU-hours."]}}